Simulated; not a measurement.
{"material": "amorphous Ta₅₁Si₁₉Al₁₅Ti₁₅ oxide", "family": "optical oxide films and glasses", "design": {"base": "Ta", "second": "Al", "second_percent": 15, "third": "Ti", "third_percent": 15, "fourth": "Si", "fourth_percent": 19}, "nominal_atomic_percent": {"Al": 4.72, "O": 68.55, "Si": 5.97, "Ta": 16.04, "Ti": 4.72}, "method": "One cell of this glass, which learned potentials quenched from the melt and DFT then relaxed. One cell's values scatter about the glass's. Springs kept the hot anions from pairing. So fast a quench leaves more disorder than a real glass has, and the composition may really crystallise or unmix. VASP then calculated the cells in r²SCAN+rVV10 at one k-point, without spin. A learned potential proposes how the ions follow a strain or a field, and directions in which it slides are pinned. That can leave one cell's modulus a fifth too high. The moduli are Voigt's averages, an upper bound. Neighbours are counted within 1.32 times the cation's usual distance to its three nearest anions, and their means are over the cations. The mean bond length averages each kind of bond's median. The formation energy is from the elements' crystals and molecules, with no correction. The electrons' responses are plain r²SCAN's. The spectrum is of independent electrons on a finer mesh, with the empty bands raised by HSE06's shift. Tauc's line is fitted where α is 30,000 to 200,000 per cm, and no gap is given where it ends well below the cells' lowest transitions. The index is at 633 nm, from ε∞ in a finite field, with that spectrum's dispersion.", "check_against_measurements": {"summary": "Against measurements on dense films and bulk glasses of oxides and oxynitrides, this method's mean error, and its root-mean-square error in a change, were: density 1% low and 5% (45 cases); Young's modulus 18% low and 21% (29 cases); index 1% high and 3% (34 cases); dielectric constant κ 3% low and 37% (76 cases); Tauc gap 13% low and 23% (31 cases, and 1 with no value). Over amorphous materials of all sorts, they were 1% high and 2% for 50 bond lengths, and 1% high and 13% for 53 coordination numbers. No formation energy or thermal conductivity was compared.", "properties": {"density": {"bar": "met", "least_change_taken_as_resolved": "12%"}, "Young's modulus": {"bar": "missed, with an error in a change of 21% (23% among films), against a bar of 11% and 64% for predicting no change", "least_change_taken_as_resolved": "26%"}, "refractive index": {"bar": "missed, with an error in a change of 4.1% among films, against a bar of 3.5% and 19% for predicting no change", "least_change_taken_as_resolved": "7%"}, "dielectric constant κ": {"bar": "missed, with an error in a change of 37% (45% among films), against a bar of 15% and 90% for predicting no change", "least_change_taken_as_resolved": "57%"}, "Tauc gap": {"bar": "missed, with an error in a change of 23%, against a bar of 9% and 39% for predicting no change", "least_change_taken_as_resolved": "26%"}, "mean bond length": {"bar": "missed, with an error in a change of 2.7% among films, against a bar of 2% and 22% for predicting no change", "least_change_taken_as_resolved": "4%"}, "mean coordination number": {"bar": "missed, with an error in a change of 13% (15% among films), against a bar of 10% and 69% for predicting no change", "least_change_taken_as_resolved": "17%"}}}, "atoms_in_the_cell": {"Al": 4, "O": 68, "Si": 6, "Ta": 16, "Ti": 5}, "density_g_per_cm3": 5.293, "youngs_modulus_gpa": 72.161, "mean_coordination": 4.839, "mean_bond_length_angstrom": 1.861, "formation_energy_ev_per_atom": -3.049, "static_dielectric_constant": 10.841, "refractive_index": 1.903, "tauc_gap_ev": 4.537, "bulk_modulus_gpa": 45.14, "shear_modulus_gpa": 29.249, "electronic_dielectric_constant": 3.494, "hse06_gap_between_levels_at_gamma_ev": 4.594, "failures": [], "structure_from_the_learned_potential": {"cubic_cell_side_angstrom": 11.288, "positions_angstrom": {"Al": [[1.484, 2.614, 6.844], [10.491, 7.764, 0.388], [9.193, 2.171, 1.351], [6.068, 9.331, 1.039]], "O": [[7.973, 2.788, 8.434], [5.611, 3.814, 3.104], [3.72, 0.403, 9.398], [11.032, 8.01, 10.044], [8.965, 0.278, 3.787], [8.636, 6.608, 7.954], [9.557, 4.213, 6.946], [6.603, 10.323, 4.627], [4.286, 0.509, 0.735], [6.833, 5.328, 1.363], [8.849, 1.87, 10.96], [3.557, 0.063, 4.347], [0.129, 6.534, 7.748], [6.518, 5.135, 7.496], [3.669, 8.441, 4.265], [4.43, 6.604, 2.532], [3.153, 8.694, 9.61], [4.647, 9.555, 2.083], [9.449, 3.908, 1.491], [7.275, 10.459, 1.677], [0.505, 3.418, 5.626], [6.393, 1.133, 10.336], [2.906, 2.589, 10.871], [8.091, 0.725, 6.171], [3.718, 10.103, 6.694], [6.864, 7.869, 1.287], [9.955, 5.13, 4.567], [1.344, 10.859, 11.127], [3.163, 4.234, 1.766], [8.589, 8.738, 9.573], [9.609, 0.208, 8.933], [10.363, 9.293, 7.409], [7.817, 6.636, 5.35], [5.04, 7.365, 6.237], [7.624, 1.996, 2.272], [5.299, 0.727, 6.306], [5.882, 9.539, 10.616], [6.168, 7.35, 8.808], [0.583, 3.626, 0.463], [2.812, 7.541, 0.779], [4.678, 5.718, 11.027], [10.628, 0.261, 5.868], [1.458, 7.73, 3.173], [0.089, 6.358, 1.018], [5.484, 1.133, 2.943], [8.589, 6.616, 2.864], [2.019, 4.03, 7.729], [7.012, 8.969, 7.034], [1.297, 10.428, 8.374], [10.648, 9.327, 1.15], [2.489, 6.764, 6.576], [4.973, 3.299, 9.327], [7.237, 4.943, 9.928], [5.42, 2.933, 0.796], [10.094, 7.763, 4.649], [9.953, 4.759, 9.764], [7.039, 10.984, 8.415], [2.252, 9.971, 2.124], [10.519, 1.001, 1.567], [3.861, 6.009, 8.65], [0.393, 1.676, 7.869], [1.664, 6.075, 9.881], [1.442, 9.027, 5.716], [9.031, 6.661, 0.353], [2.701, 1.433, 6.405], [2.105, 1.269, 2.084], [9.476, 2.561, 4.879], [0.134, 10.374, 3.453]], "Si": [[6.049, 2.534, 2.227], [7.8, 6.614, 1.445], [9.369, 0.994, 5.192], [10.269, 3.849, 5.521], [3.743, 0.324, 5.963], [9.106, 6.486, 4.361]], "Ta": [[4.949, 5.055, 1.717], [7.183, 0.08, 3.219], [11.006, 11.253, 7.735], [6.727, 7.012, 6.853], [3.333, 8.338, 6.02], [0.382, 8.728, 4.261], [8.56, 4.685, 8.497], [0.382, 10.825, 1.538], [6.896, 9.113, 9.123], [8.046, 1.258, 9.435], [10.508, 4.877, 0.331], [10.191, 7.778, 8.421], [4.591, 1.678, 10.512], [5.485, 5.045, 9.22], [3.571, 0.012, 2.438], [3.188, 6.948, 10.337]], "Ti": [[1.856, 5.73, 7.962], [2.443, 10.421, 9.729], [2.133, 2.93, 1.1], [3.232, 8.142, 2.458], [6.71, 10.908, 6.482]]}}, "structure_relaxed_by_dft": {"cubic_cell_side_angstrom": 11.217, "positions_angstrom": {"Al": [[1.426, 2.626, 6.767], [10.437, 7.756, 0.396], [9.176, 2.212, 1.35], [5.996, 9.228, 0.995]], "O": [[7.92, 2.756, 8.348], [5.596, 3.757, 3.139], [3.744, 0.379, 9.315], [10.971, 8.038, 9.978], [8.952, 0.207, 3.738], [8.545, 6.587, 7.885], [9.496, 4.212, 6.832], [6.583, 10.236, 4.602], [4.246, 0.487, 0.745], [6.822, 5.214, 1.389], [8.836, 1.957, 10.882], [3.527, 0.092, 4.358], [0.063, 6.513, 7.691], [6.484, 5.069, 7.447], [3.651, 8.479, 4.285], [4.396, 6.536, 2.595], [3.089, 8.591, 9.441], [4.648, 9.463, 2.114], [9.433, 3.946, 1.502], [7.273, 10.273, 1.63], [0.506, 3.432, 5.5], [6.398, 1.079, 10.364], [2.894, 2.538, 10.839], [8.111, 0.683, 6.146], [3.755, 10.078, 6.709], [6.717, 7.709, 1.042], [9.846, 5.113, 4.43], [1.38, 10.77, 11.051], [3.147, 4.153, 1.821], [8.485, 8.684, 9.553], [9.554, 0.172, 8.934], [10.251, 9.264, 7.328], [7.722, 6.573, 5.26], [4.972, 7.273, 6.181], [7.615, 1.951, 2.256], [5.301, 0.79, 6.258], [5.71, 9.509, 10.523], [6.087, 7.271, 8.755], [0.605, 3.598, 0.436], [2.844, 7.52, 0.775], [4.636, 5.635, 10.991], [10.638, 0.264, 5.786], [1.443, 7.657, 3.233], [0.12, 6.361, 1.024], [5.479, 1.074, 2.918], [8.497, 6.73, 2.782], [1.954, 4.018, 7.681], [6.928, 8.902, 6.999], [1.308, 10.424, 8.289], [10.589, 9.299, 1.182], [2.43, 6.722, 6.524], [4.968, 3.244, 9.268], [7.214, 4.913, 9.879], [5.394, 2.902, 0.815], [9.994, 7.749, 4.638], [9.911, 4.735, 9.657], [6.976, 10.92, 8.366], [2.257, 9.853, 2.121], [10.493, 1.05, 1.563], [3.81, 5.942, 8.607], [0.296, 1.742, 7.798], [1.593, 6.021, 9.852], [1.429, 9.017, 5.763], [9.001, 6.604, 0.301], [2.669, 1.448, 6.417], [2.058, 1.181, 2.083], [9.411, 2.534, 4.781], [0.2, 10.349, 3.464]], "Si": [[6.043, 2.494, 2.24], [7.734, 6.542, 1.357], [9.354, 0.964, 5.119], [10.188, 3.845, 5.396], [3.736, 0.366, 5.964], [9.017, 6.49, 4.272]], "Ta": [[4.92, 4.993, 1.75], [7.176, 0.011, 3.155], [10.926, 11.21, 7.681], [6.665, 6.938, 6.784], [3.305, 8.317, 6.039], [0.374, 8.707, 4.298], [8.508, 4.645, 8.402], [0.43, 10.797, 1.552], [6.788, 9.052, 9.075], [8.013, 1.255, 9.402], [10.482, 4.885, 0.302], [10.074, 7.776, 8.384], [4.585, 1.652, 10.454], [5.458, 5.012, 9.19], [3.585, 11.179, 2.454], [3.143, 6.882, 10.267]], "Ti": [[1.778, 5.714, 7.907], [2.453, 10.341, 9.649], [2.101, 2.871, 1.136], [3.189, 8.05, 2.503], [6.674, 10.85, 6.437]]}}, "run_times": ["melt and quench on the learned potential PET-MAD-S 1.6, 6 runs (98 to 102 atoms): 7,458 to 9,304 s each on 4 vCPUs (AMD EPYC).", "r²SCAN+rVV10 relaxation in VASP, 6 runs (98 to 102 atoms): 329 to 2,568 s each on 16 vCPUs (AMD EPYC, Intel Xeon).", "r²SCAN response to a field in VASP, 4 runs (99 to 101 atoms): 1,607 to 2,361 s each on 16 vCPUs (AMD EPYC).", "r²SCAN+rVV10 force constants in VASP, 4 runs (99 to 101 atoms): 674 to 778 s each on 16 vCPUs (AMD EPYC, Intel Xeon).", "r²SCAN+rVV10 elastic constants in VASP, 6 runs (98 to 102 atoms): 933 to 1,051 s each on 16 vCPUs (Intel Xeon).", "HSE06 levels in VASP, 4 runs (99 to 101 atoms): 206 to 267 s each on 16 vCPUs (AMD EPYC, Intel Xeon).", "r²SCAN optical spectrum in VASP, 4 runs (99 to 101 atoms): 534 to 780 s each on 16 vCPUs (AMD EPYC, Intel Xeon).", "r²SCAN response to a field in VASP (again, by damped steps, as the Born charges had missed their sum rule) (99 atoms): 1,825 s on 16 vCPUs (Intel Xeon)."]}